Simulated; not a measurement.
{"formula": "C14H16CoN6O4S2", "space_group": "P-1", "property": "relaxed structure and formation energy", "method": {"name": "r²SCAN+rVV10", "program": "dft", "known_error": "On molecular and organic crystals with hydrogen in our tests, none with a Hubbard U, it put 14 formation energies 0.1 eV per atom below their measured enthalpies, and made volumes 5% too small, on average. Its competing phases and elements may have used any of our builds. Put on one zero, their energies agreed within 0.13 meV per atom in nine of ten, but about one magnetic run in fifty ended in another state."}, "notes": ["The hull is built from a list of measured and predicted phases of these elements, in the same method. Most of those were relaxed by a learned potential and then loosely by DFT, which in a few left the potential's cell as it was.", "In our tests the cohesive energies of 22 transition metals missed by 0.4 eV per atom on average, and a compound carries its elements' errors in proportion.", "The formation energy leaves out zero-point energy, which matters with so much hydrogen, and in our tests those of compounds rich in N–H bonds lay 0.06 to 0.19 eV per atom below their measured enthalpies.", "The cohesive energy is relative to free atoms, and not to free molecules.", "An organic compound can lie far above the hull and still keep, since its bonds change only over high barriers.", "The groups are judged by their atoms' distances, and leave out bonds to metals.", "A label such as C1 counts that element's sites, in the structure's order.", "Our list of phases has no other structure of this formula, so none was compared.", "Without a U, the gap in r²SCAN+rVV10 of a compound with moments on an open d shell can be several times too narrow.", "r²SCAN+rVV10 can choose the wrong magnetic order, or give one to a crystal that really has none."], "caution": "Some of these results are doubtful; see the notes after them.", "structure": {"cell": {"a": 7.406, "b": 7.944, "c": 8.898, "alpha": 73.88, "beta": 70.25, "gamma": 65.64}, "sites": [["Co", "1a", 0, 0, 0], ["C", "2i", 0.0041, 0.2527, 0.3778], ["C", "2i", 0.0455, 0.1793, 0.2399], ["C", "2i", 0.1537, 0.3167, 0.4021], ["C", "2i", 0.1759, 0.7443, 0.5027], ["C", "2i", 0.2569, 0.8769, 0.6706], ["C", "2i", 0.31, 0.8076, 0.5284], ["C", "2i", 0.4337, 0.7656, 0.0701], ["O", "2i", 0.0521, 0.2401, 0.8587], ["O", "2i", 0.17, 0.3048, 0.5391], ["N", "2i", 0.081, 0.886, 0.7837], ["N", "2i", 0.2728, 0.3818, 0.2689], ["N", "2i", 0.2961, 0.8832, 0.0225], ["H", "2i", 0.0735, 0.2577, 0.7409], ["H", "2i", 0.1628, 0.2679, 0.8709], ["H", "2i", 0.188, 0.1657, 0.1469], ["H", "2i", 0.2096, 0.6923, 0.3923], ["H", "2i", 0.2473, 0.4122, 0.1578], ["H", "2i", 0.3566, 0.9277, 0.6966], ["H", "2i", 0.3805, 0.4232, 0.2782], ["H", "2i", 0.4549, 0.8015, 0.4408], ["S", "2i", 0.3769, 0.4019, 0.8642]], "relaxed_in": "r²SCAN+rVV10", "before_relaxation": {"source": "a measured one from the Crystallography Open Database", "space_group": "P-1", "cell": {"a": 7.547, "b": 8.054, "c": 8.932, "alpha": 73.35, "beta": 70.07, "gamma": 66.56}, "sites": [["Co", "1a", 0, 0, 0], ["C", "2i", 0.0039, 0.2521, 0.3699], ["C", "2i", 0.0454, 0.1786, 0.2334], ["C", "2i", 0.152, 0.3162, 0.3951], ["C", "2i", 0.1758, 0.7414, 0.5138], ["C", "2i", 0.2542, 0.8726, 0.68], ["C", "2i", 0.3072, 0.8027, 0.5404], ["C", "2i", 0.4198, 0.7665, 0.0745], ["O", "2i", 0.0635, 0.233, 0.8582], ["O", "2i", 0.1659, 0.3015, 0.5328], ["N", "2i", 0.08, 0.8846, 0.7911], ["N", "2i", 0.2691, 0.3818, 0.2637], ["N", "2i", 0.2855, 0.8745, 0.0269], ["H", "2i", 0.072, 0.248, 0.76], ["H", "2i", 0.162, 0.25, 0.863], ["H", "2i", 0.1658, 0.1731, 0.1557], ["H", "2i", 0.2067, 0.6965, 0.4198], ["H", "2i", 0.2553, 0.3901, 0.1699], ["H", "2i", 0.3438, 0.9132, 0.6973], ["H", "2i", 0.3592, 0.4161, 0.272], ["H", "2i", 0.4296, 0.7971, 0.4656], ["S", "2i", 0.3923, 0.3917, 0.856]]}}, "values": {"formation_energy_eV_per_atom": -0.267, "energy_above_hull_meV_per_atom": 189, "cohesive_energy_eV_per_atom": 4.84, "band_gap_eV": 1.66, "gap_is_direct": false, "least_direct_gap_eV": 1.67, "density_g_per_cm3": 1.71, "volume_Å3_per_atom": 10.3, "magnetic_order": "ferromagnetic", "kind_of_order_is_decided_in_this_method": false, "net_moment_μB_per_formula_unit": 3.0, "covalent_groups_of_non_metals_per_formula_unit": {"C6H6N2O": 2, "CNS": 2, "H2O": 2}, "dimensions_of_bonding": 0, "is_polar": false, "nearest_neighbours_Å": {"O–H": 0.98, "N–H": 1.01, "C–H": 1.08, "C–N": 1.17, "C–O": 1.24, "C–C": 1.39, "C–S": 1.63, "Co–N": 2.06}, "neighbours": {"Co": "4 N (2 at 2.06 and 2 at 2.15 Å) and 2 O at 2.08 Å [CoN₄O₂ octahedron]", "C1": "3 C (2 at 1.39 and 1 at 1.49 Å)", "C2 and C5": "1 H at 1.08 Å, 1 N at 1.34 Å and 1 C at 1.39 Å (N–C–C 123°)", "C3": "1 O at 1.24 Å, 1 N at 1.33 Å and 1 C at 1.49 Å", "C4 and C6": "1 H at 1.08 Å and 2 C at 1.39 Å (C–C–C 119°)", "C7": "1 N at 1.17 Å and 1 S at 1.63 Å (N–C–S 179°)", "O1": "2 H at 0.98 Å (104° apart) and 1 Co at 2.08 Å", "O2": "1 C at 1.24 Å", "N1": "2 C at 1.34 Å (118° apart) and 1 Co at 2.15 Å", "N2": "2 H at 1.01 Å (116° apart) and 1 C at 1.33 Å", "N3": "1 C at 1.17 Å and 1 Co at 2.06 Å (C–N–Co 154°)", "H1": "1 O at 0.98 Å, facing 1 O at 1.69 Å (O–H···O 162°)", "H2": "1 O at 0.98 Å, facing 1 S at 2.22 Å (O–H···S 165°)", "H3, H4, H6 and H8": "1 C at 1.08 Å", "H5": "1 N at 1.01 Å, facing 1 S at 2.47 Å (N–H···S 150°)", "H7": "1 N at 1.01 Å, facing 1 S at 2.51 Å (N–H···S 146°)", "S": "1 C at 1.63 Å"}, "lowest_mixture_of_other_formulas": [{"formula": "NH4CH2O2N", "space_group": "Ibam", "share_of_atoms": 0.512, "formation_energy_eV_per_atom": -0.731, "structure_is_from": "the Materials Project"}, {"formula": "C", "share_of_atoms": 0.264}, {"formula": "(NH4)2S", "space_group": "Fm-3m", "share_of_atoms": 0.085, "formation_energy_eV_per_atom": -0.377, "structure_is_from": "OQMD"}, {"formula": "C3H6N6", "space_group": "P2_1/c", "share_of_atoms": 0.077, "formation_energy_eV_per_atom": -0.23}, {"formula": "CoS2", "space_group": "Pa-3", "share_of_atoms": 0.035, "formation_energy_eV_per_atom": -0.504, "structure_is_from": "the Materials Project"}, {"formula": "Co3S4", "space_group": "Fd-3m", "share_of_atoms": 0.027, "formation_energy_eV_per_atom": -0.559, "structure_is_from": "the Materials Project"}], "energy_above_that_mixture_meV_per_atom": 189}, "measured": ["Measured at 100 K: a = 7.547 Å, b = 8.054 Å, c = 8.932 Å, α = 73.35°, β = 70.07° and γ = 66.56° (Pandey et al., Acta Crystallographica E, 2014; COD 2239612). The relaxed volume is 3.9% smaller. In the measured cell, the relaxed fractional coordinates put every atom but H within 0.13 Å of its measured place, and every H within 0.25 Å. A measured place of H is often rough, above all where it was found with X-rays, which hardly see H and put it too near the atom that it is bonded to.", "Measured: volume 10.72 Å³/atom (100 K, diffraction)."], "notes_on_the_results": {"notes": ["DFT reaches this structure both by itself and after a learned potential has taken the relaxation's first steps. No distortion of lower symmetry was looked for, except any that an order of spins or orbitals brings, so the crystal may be unstable against one.", "Another state ties with parallel spins, which are shown by convention.", "The strongest bonds, judged by their lengths, form separate CoC₁₄O₄N₆H₁₆S₂ groups, and the shortest contact between those is O–H at 1.69 Å. Between atoms other than H it is O–O at 2.64 Å.", "The formation energy is relative to ferromagnetic fcc Co (lower in r²SCAN+rVV10 than its usual form), graphite, O₂ molecules, N₂ molecules, H₂ molecules and orthorhombic S₈.", "The magnetic order is undecided, since the lowest states are too close to rank with confidence. The spins lie 7.4 Å or more apart and hardly couple, so they would be paramagnetic at all but the lowest temperatures.", "The band gap is indirect, from Γ to the zone-boundary point k = (0, 0.5, 0.5). Both edges of the gap belong to the minority spin. The least direct gap within one spin lies at a point near k = (−0.02, 0.23, 0.1). Here k is in the reciprocal axes of the conventional cell."]}, "run_times": {"relaxation_and_ground_state": ["The learned potential PET-OMat, first guess at the structure, which DFT may not use (43 atoms): 27 s on 4 vCPUs (AMD EPYC).", "r²SCAN+rVV10 single point, 20 runs: from 8 s (43 atoms, 3×3×3 k-mesh, light settings) to 53 s (43 atoms, 120 k-points, spin-polarised) on 16 vCPUs (AMD EPYC), summing to 6.7 min.", "r²SCAN+rVV10 relaxation, 8 runs (spin-polarised): from 22 s (43 atoms, 3×3×3 k-mesh, 2 steps) to 1.8 min (86 atoms, 60 k-points, 2 steps) on 16 vCPUs (AMD EPYC), summing to 7.6 min.", "r²SCAN+rVV10 single point with band energies, 2 runs (43 atoms, 120 k-points, spin-polarised): 54 s (bands at 52 k-points) and 63 s (bands at 94 k-points) on 16 vCPUs (AMD EPYC).", "Together these used 4.4 vCPU-hours."]}}